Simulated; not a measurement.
{"step": "Si2H6* → SiH3SiH2* + H*", "covered_by": "Si*, 8 in the cell, or 5.9 a nm²", "face": "Ru(10-15)", "about": "Part of a network of reactions for the thermal atomic layer deposition of Ru on itself. The slab was cut from the crystal at rev-vdW-DF2's lattice (a = 2.711, c = 4.276 Å), and is 7.2 Å thick, with its lowest 50% of atoms held. It has narrow (0001) terraces, between steps of both close-packed sorts. In rev-vdW-DF2's tests of this slab with Cl, CO and an adatom, a finer k-mesh than the energies' moved an energy of adsorption by up to 0.01 eV (0.6%), a wider cell (where the site was the same) by 0.01 eV (0.6%), and more held layers by 0.13 eV (7.0%), where the percentages are of those energies' mean size.", "method": "Plane-wave PAW DFT in our DFT code. rev-vdW-DF2 made the structures and vibrations, from starts that learned potentials proposed, and r²SCAN+rVV10, optB88-vdW and RPBE are single points on those structures. optB88-vdW is close kin to rev-vdW-DF2, so their agreement shows little. RPBE has no dispersion, so it binds large fragments too weakly, to the slab and to each other. A star marks what is adsorbed. Energies are electronic, with no zero-point energy unless they say so. PET-MAD ran with D3 dispersion. The slab is Ru80, with its lowest 40 atoms held, in a cell of 1.35 nm² by 25 Å, with a dipole correction. Its k-mesh is 2×2 shifted for structures and 3×3 for energies, which are extrapolated from a Gaussian smearing of 0.2 eV. Each energy had a search for lower electronic states. rev-vdW-DF2's also tested for a magnet, and the other methods have spin only where it found one. In a bond or a structure the slab's atoms are marked (s) and the layer's (l), and z is from the slab's highest atom under the layer alone. Atoms count as bonded within 1.22 times the sum of their covalent radii plus 0.1 Å, and hollows of different stacking aren't told apart. Wavenumbers are with the slab held still, so by the reduced mass the stretch of a bond to one of its atoms is too low, by up to about half where that atom is much the lighter. The layer is held still too, so the stretch of a heavy atom's bond to one of its light atoms can be several times too low. The layer serves as the surface. Its atoms stay near their places in the lowest arrangement found in which all touch the slab, and none of the slab's moves by over about 1.8 Å. Each energy is taken against that layer alone. Whatever the equation names is added to the whole layer. Whether such a layer would form, or last at a process's temperature, isn't tested here. Each reactant and product is at its lowest found, in a cell of its own with the whole layer.", "the_layer_alone_in_rev-vdW-DF2": {"copies_by_their_bonds": {"Si to 5 Ru": 8}, "contacts_of_bonding_length_between_copies": {"Si–Si": 8}}, "search": "The learned potential PET-MAD began 18 scans and 40 guesses with the bonds half made, and refined the lowest. DFT tried 2 of its lowest paths, and a lower one may exist. Moves between sites are taken to be faster than the step.", "known_errors": ["Against 15 barriers of small molecules on Ru, Rh, Ir and NiAl, derived from measurements (three are those of functionals that match molecular beams, one of them RPBE), the mean absolute error was 0.41 eV (46% of the mean size) in rev-vdW-DF2, 0.50 (55%) in r²SCAN+rVV10, 0.35 (39%) in optB88-vdW and 0.16 (18%) in RPBE. On average rev-vdW-DF2 put the 7 from the gas 0.56 eV (77%) too low, the 5 splittings on the surface 0.29 eV (31%) too low and the 3 recombinations 0.28 eV (22%) too high. In rev-vdW-DF2, 29 differences between them of over 0.2 eV (0.87 on average) were 58% off, and 86% had the right sign. So rev-vdW-DF2 missed our pass mark (0.2 eV and 25%, with differences under 50% off and 85% right in sign). RPBE met it. Trends between faces are barely tested. No measured case had a halogen, a precursor or a large ligand, or was on Mo or a silicide.", "That check is of clean faces. Among spectators only two values were checked, water's binding among O on Ru and CO's barrier to burning among O on Rh (with 0.44 of a layer, against the measured 0.5), and the mean absolute error was 0.18 eV (20% of the mean size) in rev-vdW-DF2, 0.33 (37%) in r²SCAN+rVV10, 0.18 (21%) in optB88-vdW and 0.27 (30%) in RPBE. These are too few for a pass.", "A lower arrangement may exist. A fragment that is no step's reactant has seldom had such a start.", "Of 161 random states and tops on covered faces, a search twice as long from another seed found one lower by over 0.1 eV for 29 (18%), by 1.12 eV at most, and only a higher one for 25. It found one for 1 of the 2 that had none.", "In 14 random cases with no spin in the narrower cells, VASP's r²SCAN+rVV10 gave the saddles' heights over their two ends within 0.008 eV of this program's on average (1.0% of their mean size), and 0.04 eV at worst."], "outcome": "The top is a saddle that was converged on DFT's forces, with a negative curvature along its mode. DFT relaxations from its two sides gave the structures before and after it. Those could stop at 0.05 eV/Å, so either may be a shelf and no true minimum.", "top_above_the_reactants_eV": {"covered": {"rev-vdW-DF2": 0.01, "r²SCAN+rVV10": 0.02, "optB88-vdW": 0.03, "RPBE": 0.03, "range": "0.02 eV, of values near zero (0.02 eV without RPBE)"}}, "top_above_the_free_molecule_eV": {"covered": {"rev-vdW-DF2": -3.36, "r²SCAN+rVV10": -3.8, "optB88-vdW": -3.08, "RPBE": -2.14, "range": "1.66 eV, 54% of their mean size (0.72 eV without RPBE)", "signs": "agree"}}, "top_above_the_products_eV": {"covered": {"rev-vdW-DF2": 1.08, "r²SCAN+rVV10": 1.24, "optB88-vdW": 0.97, "RPBE": 1.0, "range": "0.27 eV, 25% of their mean size (0.27 eV without RPBE)"}}, "rates": {"about": "By transition-state theory, at kT/h over the highest in free energy of the top and the two sides, with no tunnelling, diffusion or count of equivalent paths. Where two fragments meet, a constant is per site, and is to be multiplied by both coverages. The adsorbate's atoms vibrate harmonically on a rigid slab, with imaginary modes and those under 50 cm⁻¹ raised to that, which understates the entropy of what is loosely bound. They leave out the layer's own vibrations and the entropy of its arrangements.", "°C": [200, 300, 400], "forward": {"rev-vdW-DF2_zero_point_change_to_the_top_eV": -0.04, "rev-vdW-DF2_prefactor_over_the_top_at_300_°C_per_s": "8.4e+12", "log10_rate_constant_per_s": {"rev-vdW-DF2": [13.0, 13.1, 13.1], "r²SCAN+rVV10": [13.0, 13.1, 13.1], "optB88-vdW": [13.0, 13.1, 13.1], "RPBE": [13.0, 13.1, 13.1], "range": [0.0, 0.0, 0.0], "range_without_RPBE": [0.0, 0.0, 0.0]}}, "backward": {"rev-vdW-DF2_zero_point_change_to_the_top_eV": -0.01, "rev-vdW-DF2_prefactor_over_the_top_at_300_°C_per_s": "2.5e+13", "log10_rate_constant_per_s": {"rev-vdW-DF2": [1.7, 3.9, 5.4], "r²SCAN+rVV10": [0.1, 2.5, 4.3], "optB88-vdW": [3.0, 5.0, 6.3], "RPBE": [2.7, 4.7, 6.1], "range": [2.9, 2.5, 2.0], "range_without_RPBE": [2.9, 2.5, 2.0]}}, "from_the_gas": {"about": "Of an ideal gas that is trapped at every collision, and then either leaves or takes this step, on 15 sites a nm².", "collisions_per_site_and_s_at_10_Pa": [10000.0, 9300.0, 8600.0], "log10_chance_per_collision": {"rev-vdW-DF2": [0.0, 0.0, 0.0], "r²SCAN+rVV10": [0.0, 0.0, 0.0], "optB88-vdW": [0.0, 0.0, 0.0], "RPBE": [0.0, 0.0, 0.0], "range": [0.0, 0.0, 0.0], "range_without_RPBE": [0.0, 0.0, 0.0]}}}, "in_rev-vdW-DF2": {"apart": {"Si2H6*": "Si to 2 Ru (×2); H to 1 Ru (×2)", "H*": "H to 3 Ru", "SiH3SiH2*": "Si to 3 Ru; H to 1 Ru (×2); Si to 2 Ru"}, "along_the_path": {"before": {"eV_against_the_top_on_the_structures_mesh": -0.01, "parting_Si5–H8_Å": 1.8, "bonded": "Si to 2 Ru (×2); H to 1 Ru (×2)"}, "top": {"eV_against_the_top_on_the_structures_mesh": 0.0, "parting_Si5–H8_Å": 2.03, "bonded": "Si to 2 Ru (×2); H to 1 Ru (×2)"}, "after": {"eV_against_the_top_on_the_structures_mesh": -0.22, "parting_Si5–H8_Å": 2.88, "bonded": "Si to 2 Ru (×2); H to 1 Ru; H to 3 Ru"}}, "at_the_top": {"bonds_to_the_slab_Å": {"Si1–Ru(s)": [2.41, 2.46], "H2–Ru(s)": [1.7], "Si5–Ru(s)": [2.4, 2.43], "H8–Ru(s)": [1.67]}, "own_bonds_Å": {"Si1–H2": 1.79, "Si1–H3": 1.5, "Si1–H4": 1.5, "Si1–Si5": 2.85, "Si5–H6": 1.5, "Si5–H7": 1.5}, "bader_charge_e": 0.35, "bader_charges_e": {"Si1": 1.79, "H2": -0.36, "H3": -0.65, "H4": -0.65, "Si5": 1.7, "H6": -0.65, "H7": -0.65, "H8": -0.19}, "work_function_eV": {"the_layer_alone": 4.97, "with_it": 4.95}, "wavenumbers_cm-1": "366i 101 111 182 252 305 326 339 358 501 510 526 585 645 653 818 942 958 1678 1760 2084 2095 2110 2117", "structure_Å": "Si1 0.00 0.00 2.00; H2 -0.17 1.73 1.57; H3 -0.90 0.00 3.20; H4 1.38 0.16 2.56; Si5 0.32 -2.83 1.97; H6 1.71 -2.69 2.52; H7 -0.54 -3.04 3.18; H8 0.70 -4.73 1.35; Ru(s) -0.57 -1.47 0.17; Ru(s) -0.87 1.28 0.09; Ru(s) -0.26 -4.21 0.09"}}, "doubts": ["Some of these results are doubtful; see the notes after them."], "notes_on_the_results": {"doubts": ["In rev-vdW-DF2 2 of 4 starts of Si2H6* didn't stay as they were. The lowest of those became SiH3SiH2* + H*, 0.97 eV above the given state, which may be short-lived.", "On PET-MAD 34 of 40 starts of Si2H6* broke up, so it may split as it lands. Its state is only the lowest that stayed whole.", "In rev-vdW-DF2 1 of 2 starts of SiH3SiH2* on the clean face didn't stay as they were. The lowest of those became SiH2SiH* + 2 H*, 0.71 eV below the given state, which may be short-lived."]}, "run_times": ["a search for a fragment's layers with the learned potential PET-MAD (112 atoms): 3,566 s on 16 vCPUs (AMD EPYC).", "anneals by molecular dynamics, and relaxations with a learned potential, and not DFT (88 atoms): 108 s on one shared H100.", "relaxations with a learned potential, and not DFT (88 atoms): 2 s on one shared H100.", "rev-vdW-DF2 relaxation of a slab in our DFT code, 2 runs (88 atoms): 86 to 109 s each on 16 vCPUs (AMD EPYC).", "rev-vdW-DF2 single point on a slab in our DFT code, with a search for lower electronic states, 3 runs (88 to 96 atoms): 53 to 532 s each on 16 vCPUs (AMD EPYC).", "a search for a fragment's poses with the learned potential PET-MAD (96 atoms): 426 s on 16 vCPUs (AMD EPYC).", "a search for a step's saddles with the learned potential PET-MAD (96 atoms): 1,219 s on 16 vCPUs (Intel Xeon).", "rev-vdW-DF2 search for a saddle and its ends in our DFT code, with the learned potential PET-MAD choosing the steps (96 atoms): 1,419 s on 16 vCPUs (Intel Xeon).", "r²SCAN+rVV10 single point on a slab in our DFT code, with a search for lower electronic states, 2 runs (88 to 96 atoms): 235 to 657 s each on 16 vCPUs (AMD EPYC, Intel Xeon).", "optB88-vdW single point on a slab in our DFT code, with a search for lower electronic states, 2 runs (88 to 96 atoms): 88 to 242 s each on 16 vCPUs (AMD EPYC).", "RPBE single point on a slab in our DFT code, with a search for lower electronic states, 2 runs (88 to 96 atoms): 58 to 101 s each on 16 vCPUs (AMD EPYC, Intel Xeon).", "rev-vdW-DF2 force constants of an adsorbate by finite differences in our DFT code, 2 runs (96 atoms): 501 to 1,438 s each on 16 vCPUs (AMD EPYC, Intel Xeon)."]}